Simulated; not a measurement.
{"property": "capture of carriers at a defect's level", "host": "α-Al₂O₃", "formula": "Al2O3", "space_group": "R-3c", "defect": "C on a site of Al next to Zn on a site of Al", "symbol": "C_Al–Zn_Al", "level": "(-1/-2)", "series": ["Capture at the levels of C_Al–Zn_Al in α-Al₂O₃", "Capture at the (-1/-2) level of C_Al in α-Al₂O₃, alone and with a neighbouring defect", "Capture at the (-1/-2) level of Zn_Al in α-Al₂O₃, alone and with a neighbouring defect"], "method": "Every value is calculated by DFT, and not measured, in our plane-wave PAW DFT code. Each is under its method's name: the screened hybrid HSE06; DD-r²SCAN, which is r²SCAN with a share of 1/ε∞ = 0.322 of unscreened exact exchange; the middle-range hybrid HISS; or plain r²SCAN, whose gap is too narrow. The cell has 190 sites, on r²SCAN's lattice, with one mean-value k-point and smooth cutoffs centred on 510 eV (HSE06 and HISS) and 540 eV (DD-r²SCAN and r²SCAN). Each charge's start came from a search of many sites, shapes and spins in r²SCAN and HSE06, on an earlier build. HSE06 relaxed those starts. To find two states that a downhill path joins, one charge's structure is then given the other charge and relaxed. Each method relaxed both states at those spins, and followed each along the line through the minima, with closed shells kept unpolarised. Lower electronic states were searched for at both minima's structures, and not at the other points. The points take a looser SCF tolerance than the default, which moved a test's energy by under 0.2 meV. Where the carrier leaves its orbital on the defect, the difference of the two curves is extended as a straight line. Levels have Kumagai and Oba's correction (Phys. Rev. B 89, 195205), and count from that method's own band edges. The ions beyond the cell are added, as a second vibration that a point charge displaces, to the relaxation energies, Huang–Rhys factors, light, barriers and cross-sections. Cross-sections follow Alkauskas, Yan and Van de Walle (Phys. Rev. B 90, 075202), on each method's anharmonic curves. All take HSE06's electron–phonon coupling with the bands within 26 meV of the edge, uncorrected for the cell's charge, and a point charge's Sommerfeld factor at HSE06's harmonic mean mass. That analysis is by our own code. There is no spin–orbit coupling, dispersion term, vibrational entropy or narrowing of the gap by vibrations.", "lab_check": {"result": "This kind missed most of the marks that were set before it was compared with measurements. Only its levels passed. The figures are HSE06's, mostly for Si, Ge and GaN, and no gate oxide or silicon nitride was checked.", "levels": "Passed in HSE06 and DD-r²SCAN, and missed in the other two. 55 of 57 were found, and missed by 0.13 eV on average (10% of the gap), and by up to 0.67. DD-r²SCAN's missed by 0.13, HISS's by 0.18 and r²SCAN's by 0.28. Differences within a host missed by 0.14 eV, which is 90% of their mean size, though those over 0.2 eV had the right sign in 93% of pairs. The only three in oxides (Ga₂O₃ and ZnO) were all about 0.4 eV too shallow (34 to 71% of their depth). HSE06's gaps of GaN and AlN are 8% too narrow, and the other hybrids' 5 to 16% too wide. Oxides' gaps may be further off.", "relaxation_energies": "Missed. 20 were too large by 0.17 eV on average (53% of the measured mean), as an offset and not a factor, and the other hybrids' were larger still. In GaN about 0.07 eV of that comes from how the measured ones are defined. Changes within a host were good to 28%, and those over 0.1 eV had the right sign in 96% of pairs. Ten phonon energies were 37% too low, largely as they leave out the ions beyond the cell.", "light": "Missed. All 16 energies were too low, by 0.45 eV on average (17%; DD-r²SCAN's missed by 12% and HISS's by 11%) and by up to 1.3 in ZnO, though changes over 0.2 eV within a host all had the right sign. Ten widths in GaN were within 11% on average, but their order was unreliable.", "cross_sections": "Missed badly. 30 of 44 got a value. The 16 that release under three times their relaxation energy were off by a median factor of 10, and by up to 10⁵. The other 14 were off by a median factor of about 6,000, and by up to 10¹⁰ or more, nearly all too low, as were all 7 at attractive centres.", "barriers": "Missed. The cross-sections' own had a value for only 11, which missed by 0.02 eV on average, or as much as their size. Of the 16 classical barriers on the curves, 8 were under 0.1 eV, and the rest were 0.12 to 2.3 eV. So a high barrier or a small cross-section here doesn't show that the real capture is slow."}, "known_error": "A random sample, of 69 levels of 25 defects, was repeated in HSE06 in a cell about twice as large, at one k-point. In gaps over 2 eV the levels moved by 0.3% of the gap on average, the relaxation energies by 1.5% of their mean and the barriers by 5% of theirs. In narrower gaps those were 1.3%, 7% and 27%, the last mostly in a few cases. Cross-sections typically moved under twofold, but at worst by over 10⁵ (in Ge). By the later, fuller set of those repeats, about one in nine distances between the minima, and one in seven Huang–Rhys factors, moved by 10% or more. Searching 26 crossings in all coordinates changed their barriers by about 20% of their mean, and lowered 5 by over 0.1 eV. In a small cell, VASP's HSE06 repeated 172 sums of the two relaxation energies to 0.3% of their mean in the wider gaps, and to 0.5% in the narrower. In one more it ended in another electronic state, and was 55% higher. A barrier that rests on an extended curve is rough. Searching 61 defects again, with three times the random moves, found a lower state at 7 of their 183 stable charges (4%).", "definitions": "Q is the mass-weighted distance along the straight line from the higher charge's minimum (x = 0) to the lower's (x = 1). A charge's relaxation energy is its energy at the other's structure above its own minimum. Its phonon energy is from the cell's curvature along Q about that minimum, and its Huang–Rhys factor counts the phonons in its relaxation. A barrier on the curves is the least classical energy at which the two states meet, with the carrier at its band's edge. Tunnelling or a crossing off the line can make a real activation energy far lower, and a repulsive centre's field adds to it. Marcus's is (released − λ)²/4λ, for the mean relaxation energy λ, where the two are within twofold. A capture is inverted if it releases more than the final charge's relaxation energy. Light's energies are vertical ones, between the level and that band's edge. They're given where they lie in the gap and both charges keep the carrier on the defect, and don't show that it glows. A width is at half height, for a Gaussian. It takes one vibration along the line for all those in the cell, and so is narrower than they would give wherever soft and stiff ones both take part. A cross-section is for direct capture by many phonons alone, into one final structure, and is the coefficient over √(3kT/m), with the density-of-states mass. It leaves out capture through excited or hydrogen-like states, other vibrations, Auger capture and light, so a real one can be far larger. The carrier is taken to be in its band, though many oxides trap holes by themselves. A host's atom between the sites, with an empty site beside it, has sometimes just swung aside by about 1 Å, with its bonds whole. A small v is a vacancy.", "notes_with_values_in_HSE06_unless_they_name_another_method": ["Some of these results are doubtful; see the notes after them."], "band_gap_eV": {"HSE06": 8.11, "DD-r²SCAN": 10.15, "HISS": 9.45, "r²SCAN": 7.15}, "level_above_valence_band_eV": {"HSE06": 5.42, "DD-r²SCAN": 6.66, "HISS": 6.18, "r²SCAN": 4.64}, "distance_between_the_minima_u½Å": {"HSE06": 2.67, "DD-r²SCAN": 2.74, "HISS": 2.77, "r²SCAN": 2.65}, "longest_move_of_an_atom_Å": {"HSE06": 0.38, "DD-r²SCAN": 0.39, "HISS": 0.4, "r²SCAN": 0.37}, "part_of_each_relaxation_energy_from_ions_beyond_the_cell_eV": 0.39, "states": [{"charge": -1, "net_spin_μB": 1, "structure_in_HSE06": "One C lies between the sites, with 3 O at 1.36 to 1.40 Å. One Zn lies on a 6-fold site of Al, with 6 O at 1.92 to 2.20 Å. A 6-fold site of Al is empty, 1.11 Å from the C and 3.16 Å from the Zn. Those two atoms are 2.84 Å apart.", "relaxation_energy_eV": {"HSE06": 2.78, "DD-r²SCAN": 3.04, "HISS": 3.03, "r²SCAN": 2.72}, "phonon_energy_meV": {"HSE06": 52, "DD-r²SCAN": 53, "HISS": 52, "r²SCAN": 52}, "Huang_Rhys_factor": {"HSE06": 50.0, "DD-r²SCAN": 53.0, "HISS": 54.0, "r²SCAN": 48.0}}, {"charge": -2, "net_spin_μB": 0, "structure_in_HSE06": "One C lies between the sites, with 3 O at 1.44 to 1.50 Å and 1 Al at 2.09 Å. One Zn lies on a 6-fold site of Al, with 6 O at 1.93 to 2.20 Å. A 6-fold site of Al is empty, 1.41 Å from the C and 3.16 Å from the Zn. Those two atoms are 2.78 Å apart.", "relaxation_energy_eV": {"HSE06": 2.65, "DD-r²SCAN": 2.81, "HISS": 2.79, "r²SCAN": 2.64}, "phonon_energy_meV": {"HSE06": 68, "DD-r²SCAN": 69, "HISS": 69, "r²SCAN": 68}, "Huang_Rhys_factor": {"HSE06": 37.0, "DD-r²SCAN": 39.0, "HISS": 39.0, "r²SCAN": 37.0}}], "electron_capture": {"reaction": "C_Al–Zn_Al(-1) + e⁻ → C_Al–Zn_Al(-2)", "centre": "repulsive", "energy_released_eV": {"HSE06": 2.7, "DD-r²SCAN": 3.49, "HISS": 3.26, "r²SCAN": 2.51}, "barrier_on_the_curves_eV": {"HSE06": 0.0, "DD-r²SCAN": 0.07, "HISS": 0.04, "r²SCAN": 0.0}, "Marcus's_barrier_eV": {"HSE06": 0.0, "DD-r²SCAN": 0.03, "HISS": 0.01, "r²SCAN": 0.0}, "emitted_light_eV": {"DD-r²SCAN": 0.68, "HISS": 0.47}, "absorbed_light_that_frees_the_carrier_eV": {"HSE06": 5.48, "DD-r²SCAN": 6.53, "HISS": 6.3, "r²SCAN": 5.24}, "direct_multiphonon_cross_section_at_300_K_cm²": {"HSE06": 4.3e-16, "DD-r²SCAN": 9.2e-17, "HISS": 2.1e-16, "r²SCAN": 3.9e-16}, "its_range_among_the_hybrids_in_decades": 0.7, "in_HSE06": {"coupling_eV_per_u½Å": 0.078, "coupling_taken_at": "C_Al–Zn_Al(-2)", "Sommerfeld_factor_at_300_K": 0.011, "coefficient_at_300_K_cm³_per_s": 8.1e-09, "cross_section_cm²": {"150 K": 1.2e-16, "450 K": 6.9e-16}, "its_activation_energy_near_300_K_eV": 0.04}}, "hole_capture": {"reaction": "C_Al–Zn_Al(-2) + h⁺ → C_Al–Zn_Al(-1)", "centre": "attractive", "energy_released_eV": {"HSE06": 5.42, "DD-r²SCAN": 6.66, "HISS": 6.18, "r²SCAN": 4.64}, "barrier_rests_on_an_extended_curve_in": "r²SCAN", "barrier_on_the_curves_eV": {"r²SCAN": "0.5 to 0.8, by where the extension begins"}, "Marcus's_barrier_eV": {"HSE06": 0.67, "DD-r²SCAN": 1.19, "HISS": 0.92, "r²SCAN": 0.36}, "emitted_light_eV": {"HSE06": 2.64, "DD-r²SCAN": 3.62, "HISS": 3.15, "r²SCAN": 1.92}, "its_width_at_0_K_eV": {"HSE06": 0.91, "DD-r²SCAN": 0.97, "HISS": 0.96, "r²SCAN": 0.87}, "absorbed_light_that_frees_the_carrier_eV": {"HSE06": 8.07, "DD-r²SCAN": 9.47, "HISS": 8.97}, "doubts_on_the_cross_section": "An attractive centre often captures much faster through its hydrogen-like states.", "direct_multiphonon_cross_section_at_300_K_cm²": {"HSE06": 7.8e-22, "DD-r²SCAN": "under 1e-24", "HISS": 1.4e-23}, "in_HSE06": {"coupling_eV_per_u½Å": 0.0073, "coupling_taken_at": "C_Al–Zn_Al(-1)", "Sommerfeld_factor_at_300_K": 31.0, "coefficient_at_300_K_cm³_per_s": 6.2e-15, "cross_section_cm²": {"150 K": 7.4e-22, "450 K": 1.9e-21}, "its_activation_energy_near_300_K_eV": 0.03}}, "agreement_between_methods": {"the_level_lies": {"in the gap's upper half": "HSE06, DD-r²SCAN, HISS and r²SCAN"}, "the_lower_barrier_on_the_curves_is": {"the electron's": "HSE06, DD-r²SCAN and HISS"}, "the_electron's_capture_is": {"inverted": "HSE06, DD-r²SCAN and HISS", "not inverted": "r²SCAN"}, "the_hole's_capture_is": {"inverted": "HSE06, DD-r²SCAN, HISS and r²SCAN"}, "range_of_λ_among_the_hybrids_as_percent_of_its_mean": 7}, "atoms_in_HSE06": {"orbital_that_takes_the_carrier": "By Löwdin's projections at x = 0.5 and one k-point, which can make like atoms differ, it has 57% on C1 (mostly p), 7% on O1 (mostly p), 7% on O2 (mostly p), 6% on O3 (mostly p) and 5% on Al1 (mostly p), and 1% on the half of the atoms that is furthest from the defect.", "bonds_and_near_distances_that_change_most_Å_from_-1_to_-2": ["Al1–C1 2.777 → 2.089", "Al1–O15 1.972 → 2.265", "O14–Al1 1.964 → 2.229", "O13–Al1 1.957 → 2.214", "O2–C1 1.386 → 1.492", "O3–C1 1.397 → 1.499"], "columns": "atom | place at x = 0, in Å from the defect's middle | move to x = 1, in Å | moments at x = 0 and 1, in μB | Bader charges likewise", "nearest_atoms": ["C1 | 0.02 0.95 0.22 | 0.01 -0.03 0.31 | 0.53 0.00 | 1.65 0.86", "Zn1 | -0.01 -1.85 0.66 | -0.01 0.00 0.01 | 0.01 0.00 | 1.38 1.38", "O1 | 0.79 -0.14 -0.04 | 0.04 -0.01 0.06 | 0.10 0.00 | -1.38 -1.38", "O2 | -1.35 0.88 0.02 | -0.04 -0.03 0.06 | 0.10 0.00 | -1.42 -1.42", "O3 | 0.64 2.19 0.03 | 0.00 0.03 0.06 | 0.09 0.00 | -1.44 -1.44", "O4 | 0.77 -3.46 -0.07 | 0.00 0.00 0.00 | 0.00 0.00 | -1.64 -1.64", "O5 | -1.78 -1.69 -0.08 | -0.01 -0.01 0.00 | 0.00 0.00 | -1.64 -1.64", "O6 | -0.78 2.25 -2.33 | -0.01 -0.01 0.00 | 0.00 0.00 | -1.70 -1.71", "O7 | -0.79 -0.44 -2.33 | 0.01 0.00 0.00 | 0.00 0.00 | -1.71 -1.71", "O8 | 1.54 0.91 -2.35 | 0.00 0.01 0.00 | 0.00 0.00 | -1.71 -1.71", "Al1 | -0.01 0.90 3.00 | 0.01 -0.01 -0.38 | 0.03 0.00 | 2.58 2.57", "O13 | 0.71 -0.36 4.31 | 0.01 -0.01 -0.03 | 0.00 0.00 | -1.72 -1.72", "O14 | 0.72 2.17 4.30 | 0.00 0.02 -0.02 | 0.00 0.00 | -1.73 -1.72", "O15 | -1.47 0.93 4.33 | -0.03 -0.01 -0.01 | 0.00 0.00 | -1.73 -1.72"]}, "curves_in_HSE06": {"columns": "x | Q in u½Å | the cell's energy in eV above its own minimum, of C_Al–Zn_Al(-1) | of C_Al–Zn_Al(-2). Brackets mark a point that the curve leaves out, as one charge's electrons are changing their state there or before it, and a dash one that wasn't obtained.", "points": ["-1.09 | -2.92 | 2.616 | –", "-0.80 | -2.13 | 1.399 | (5.206)", "-0.52 | -1.38 | 0.594 | 4.122", "-0.25 | -0.66 | 0.136 | 3.121", "0.00 | 0.00 | 0.000 | 2.256", "0.25 | 0.67 | 0.143 | 1.436", "0.50 | 1.34 | 0.579 | 0.726", "0.75 | 2.00 | 1.317 | 0.208", "1.00 | 2.67 | 2.384 | 0.000", "1.21 | 3.24 | 3.595 | 0.201", "1.36 | 3.63 | 4.612 | 0.636", "1.51 | 4.04 | (5.820) | 1.446", "1.65 | 4.42 | – | 2.658"]}, "host_crystal": {"primitive_cell_Å": ["-4.7596 0.0000 0.0000", "2.3798 -4.1219 0.0000", "-2.3798 1.3740 4.3321"], "supercell_matrix": [[-2, -3, -1], [0, 2, -1], [3, 0, -1]], "nearest_image_Å": 12.7, "means_over_directions_in_r²SCAN": {"optical_permittivity": 3.1, "static_permittivity": 10.1, "mean_longitudinal_optical_phonon_meV": 108}, "masses_of_one_band_and_valley_in_HSE06": {"electron": {"density_of_states": 0.38, "harmonic_mean": 0.38}, "hole": {"density_of_states": 2.1, "harmonic_mean": 0.9}}}, "notes_on_the_results": {"notes_with_values_in_HSE06_unless_they_name_another_method": ["In C_Al–Zn_Al(-1), C has left its site.", "In C_Al–Zn_Al(-2), C has left its site.", "In the search for starts this pair at -2 lay above its separated parts at every Fermi level, so there it isn't bound, and would last only while they can't move.", "In r²SCAN the range of the hole's barrier includes an extension from a point at which two orbitals seem to mix, which tends to be too high."]}, "run_times": ["HSE06 relaxation and search for lower electronic states in our DFT code, 3 runs (190 atoms): 18 to 24 s each on one H100.", "HSE06 in our DFT code: both charges' relaxations, the points of both curves, and the searches for lower electronic states (190 atoms): 134 s on one H100.", "HSE06 relaxation of the perfect supercell, and band edges in the primitive cell, in our DFT code (190 atoms): 22 s on one H200.", "HSE06 electron–phonon couplings with the band edges in our DFT code (190 atoms): 123 s on one H100.", "DD-r²SCAN in our DFT code: both charges' relaxations, the points of both curves, and the searches for lower electronic states (190 atoms): 204 s on one H100.", "DD-r²SCAN relaxation of the perfect supercell, and band edges in the primitive cell, in our DFT code (190 atoms): 14 s on one H200.", "HISS in our DFT code: both charges' relaxations, the points of both curves, and the searches for lower electronic states (190 atoms): 212 s on one H100.", "HISS relaxation of the perfect supercell, and band edges in the primitive cell, in our DFT code (190 atoms): 28 s on one H200.", "r²SCAN in our DFT code: both charges' relaxations, the points of both curves, and the searches for lower electronic states (190 atoms): 532 s on 32 vCPUs (Intel Xeon 6975P-C).", "r²SCAN relaxation of the perfect supercell, and band edges in the primitive cell, in our DFT code (190 atoms): 12 s on 32 vCPUs (AMD EPYC)."]}